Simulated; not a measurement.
{"material": "amorphous SiO₂/largely crystalline HfO₂ with an oxide layer of 50% Sr and 50% Y", "family": "dipole layers between amorphous silica and largely crystalline hafnia", "design": {"dopant": "Sr", "codopant": "Y", "share": 50}, "added_cations_1e14_per_cm2": {"Sr": 3.63, "Y": 3.63}, "method": "Learned potentials made this structure. NEP89 quenched the two films, and PET-MAD relaxed them, and then, with every mass set to 25 u, melted the middle of the stack at 5000 K, held it at 3200 K for 4.5 ps, cooled it to 1400 K in 9 ps and then to 100 K, and relaxed it. r²SCAN at 500 eV (PAW, Γ point, dipole correction) then relaxed it for up to 12 steps, towards 0.12 eV/Å. Atoms tagged 0 stayed where the potentials put them, and those tagged 2 moved as one body. The undoped stacks' and crystalline oxides' values were calculated beforehand in the DFT code, with the same PAW files. A threshold shift is the vacuum step of a blank, which is the same stack with a layer of HfO₂, less this stack's.", "check_against_measurements": "This method missed its check: for six elements, differences between mean shifts were 0.32 V off, where 0.25 was allowed and predicting no change gives 0.44. That supports a large change's direction, and not its size. The other quantities are unchecked. Measured with Sr alone, in other stacks: the most negative of five caps of unknown dose (Kirsch et al., Applied Physics Letters, 2008), whose shifts were 0.25 to 0.6 V in size (Sivasubramani et al., VLSI Symposium 2007). Measured with Y alone, in other stacks: −0.14 V for 0.1 nm of its oxide, and −0.22 V for 0.7 nm (Zheng et al., IEEE Transactions on Electron Devices, 2022).", "limits": "There is no silicon channel, gate metal or fixed charge, and the layer was put at the interface by hand. The potentials have no explicit long-range electrostatics. PET-MAD's energies favour large dipoles more than r²SCAN's do, so it probably exaggerates differences between layers. The slab's free faces can set its gap. The melt's height is fixed by an assumed volume for each oxide, which the added thickness mostly repeats.", "note": "This is one small glass. Its step scatters from glass to glass by 0.6 to 1.2 V, depending on the layer, so only the mean of many is a prediction. A state's shares are as the DFT code divides it among the atoms, and another division would give other shares.", "zero_of_the_shifts": "The blank only adds HfO₂ to HfO₂, which should shift nothing, yet its vacuum step lies 0.26 ± 0.05 V from that of the stack with no layer, for an unknown cause. So the zero of these shifts is unsure by about that much, and those from the blank were mostly more negative than the measured ones.", "threshold_shift_of_all_cells_V": {"mean": -0.611, "standard_error": 0.078, "cells": 128, "mean_from_the_stack_with_no_layer": -0.346}, "r2SCAN": {"vacuum_step_hafnia_less_silica_eV": -1.153, "slab_gap_eV": 4.398, "highest_filled_state_shares": {"Si": 0.03, "O": 0.95, "Hf": 0.01, "Y": 0.01, "Sr": 0.0}, "lowest_empty_state_shares": {"Si": 0.0, "O": 0.39, "Hf": 0.61, "Y": 0.0, "Sr": 0.0}, "threshold_shift_V": -0.679, "largest_force_left_eV_per_angstrom": 0.077, "dopants": {"Sr": {"effective_coordination_number": 5.83, "oxygen_bond_angstrom": 2.557, "share_of_its_oxygens_on_Si": 0.35, "share_of_its_oxygens_on_Hf": 0.85}, "Y": {"effective_coordination_number": 5.13, "oxygen_bond_angstrom": 2.264, "share_of_its_oxygens_on_Si": 0.61, "share_of_its_oxygens_on_Hf": 0.39}}, "Si_O_Si_bridges": 41, "oxygens_on_one_Si": 14, "O_O_bonds": 0}, "structure_from_the_learned_potentials": {"cell_angstrom": [10.5, 10.5, 29.0], "elements": "Si O O O O Si O Si O O O O O O O O Si O O O O Si Si O Si Si Si Si O O O O O O O O O Si O O O Si Si O O O Si O Si Si Si Si O O Si O O O O O O O Si Si O O Si Si O Si O O Hf O O O Hf O O Hf O Hf Hf Hf O O O Hf Hf Hf O O O O O O O O O O O Hf O Hf Hf O O O Hf Hf O Hf O Hf O O O O O Hf Hf O O O O O Hf O O O O Hf Hf O Hf O O O O O O O Hf Hf O O O O O O Y Sr O O Y O Sr Y Y O Sr Sr", "tags": "111110011001101000000000011101110111111111001001100110110110101100000001212111111121211212121212122122221121111111212222212221112212211122221222111111111111111111", "positions_angstrom": [[2.741, 0.253, 11.056], [5.58, 2.869, 10.756], [5.846, 7.364, 11.7], [4.172, 10.238, 10.441], [1.684, 0.041, 9.867], [8.188, 0.898, 6.679], [1.486, 5.811, 5.03], [4.726, 2.04, 14.284], [2.822, 5.297, 14.234], [5.612, 6.841, 7.026], [10.018, 4.666, 8.289], [8.365, 6.966, 11.144], [8.026, 8.915, 16.136], [2.063, 1.444, 7.65], [9.01, 9.193, 9.972], [3.98, 1.221, 5.701], [5.26, 0.381, 6.272], [0.76, 6.857, 7.345], [5.217, 0.581, 7.872], [10.128, 4.132, 5.783], [8.543, 2.496, 7.005], [6.962, 6.324, 7.825], [1.515, 7.2, 5.939], [6.756, 0.891, 5.867], [4.861, 9.972, 8.981], [1.01, 9.028, 13.034], [1.476, 6.05, 13.806], [9.91, 2.43, 10.479], [9.312, 0.175, 5.704], [8.053, 9.381, 12.367], [6.194, 10.496, 16.84], [1.172, 5.629, 12.269], [3.102, 7.544, 6.153], [10.487, 8.393, 11.964], [7.476, 2.657, 12.734], [2.251, 9.829, 12.304], [6.319, 9.467, 9.596], [4.125, 3.038, 11.538], [10.325, 1.681, 9.079], [0.533, 3.584, 10.769], [6.58, 5.841, 9.369], [7.108, 3.292, 11.302], [1.259, 4.335, 5.743], [4.125, 8.691, 8.287], [1.537, 5.711, 9.64], [7.865, 5.227, 6.959], [2.407, 1.551, 6.02], [3.081, 1.784, 11.431], [6.743, 9.688, 15.516], [0.943, 5.465, 8.166], [9.067, 4.085, 7.038], [7.788, 9.164, 8.936], [8.361, 3.049, 10.282], [0.387, 9.993, 7.569], [8.967, 8.463, 11.412], [9.964, 1.412, 11.697], [1.448, 0.438, 5.324], [6.894, 4.899, 11.748], [4.588, 0.616, 13.585], [7.754, 7.709, 8.258], [1.614, 7.72, 13.875], [8.077, 10.421, 8.024], [6.843, 6.368, 10.939], [1.608, 4.765, 10.966], [0.643, 8.482, 5.386], [5.111, 9.277, 5.947], [0.287, 9.986, 5.946], [4.492, 8.036, 6.831], [2.027, 2.975, 5.286], [0.948, 0.635, 8.57], [1.867, 4.512, 7.246], [3.174, 4.273, 11.081], [8.433, 9.656, 22.432], [1.47, 3.51, 16.733], [4.552, 9.65, 23.918], [5.8, 2.651, 19.302], [9.86, 0.892, 19.72], [5.611, 8.661, 14.862], [8.592, 0.635, 18.175], [2.308, 6.207, 18.599], [9.015, 6.096, 20.276], [4.98, 7.865, 19.753], [0.598, 0.895, 23.529], [2.153, 9.839, 18.628], [7.318, 0.908, 22.149], [1.089, 4.759, 19.147], [3.427, 8.048, 18.527], [5.85, 0.902, 23.542], [9.74, 4.212, 19.806], [3.19, 6.141, 22.438], [3.39, 1.038, 18.38], [1.743, 9.643, 23.956], [5.922, 5.979, 19.599], [4.552, 6.144, 23.919], [2.246, 9.411, 16.623], [1.745, 6.14, 23.956], [0.594, 9.712, 19.92], [6.998, 6.156, 23.97], [1.748, 2.641, 23.955], [2.719, 6.344, 16.649], [4.602, 4.4, 21.954], [0.601, 7.893, 23.533], [4.599, 0.898, 21.957], [0.6, 4.393, 23.532], [3.438, 4.503, 15.952], [8.72, 7.889, 18.243], [4.556, 2.652, 23.911], [9.806, 2.328, 15.124], [10.005, 4.079, 15.954], [9.861, 7.972, 19.849], [5.263, 5.252, 15.805], [4.742, 0.955, 19.865], [3.381, 2.716, 20.334], [1.995, 2.753, 18.645], [9.845, 0.907, 21.945], [3.43, 9.769, 20.327], [9.85, 7.901, 21.949], [4.603, 7.892, 21.96], [9.803, 9.656, 23.903], [5.849, 4.403, 23.544], [8.436, 6.156, 22.438], [0.564, 2.552, 20.014], [7.321, 7.904, 22.152], [6.998, 2.654, 23.964], [6.995, 9.654, 23.961], [8.584, 9.588, 20.267], [4.813, 4.335, 19.855], [5.942, 9.798, 19.681], [2.072, 0.893, 22.141], [9.804, 6.151, 23.911], [9.146, 4.108, 17.833], [8.434, 2.657, 22.433], [3.188, 9.644, 22.439], [8.592, 2.603, 20.309], [7.453, 9.468, 18.229], [5.866, 7.981, 17.868], [9.847, 4.404, 21.948], [2.076, 7.891, 22.148], [7.32, 4.41, 22.153], [2.072, 4.392, 22.143], [3.454, 6.144, 20.295], [9.806, 2.652, 23.905], [5.851, 7.9, 23.547], [3.188, 2.644, 22.434], [0.302, 5.705, 14.902], [8.187, 4.798, 15.447], [6.034, 2.555, 15.101], [3.495, 2.503, 15.273], [7.118, 0.141, 14.298], [0.852, 7.569, 18.523], [8.935, 0.984, 13.479], [1.536, 1.121, 15.595], [0.9, 0.997, 18.104], [0.26, 9.974, 14.115], [4.059, 8.095, 16.377], [3.594, 4.329, 18.192], [10.468, 8.148, 16.11], [5.869, 9.415, 12.699], [6.576, 4.412, 14.126], [4.619, 3.25, 13.087], [7.192, 2.301, 17.206], [7.251, 6.067, 17.423]]}, "structure_after_r2SCAN": {"cell_angstrom": [10.5, 10.5, 29.0], "elements": "Si O O O O Si O Si O O O O O O O O Si O O O O Si Si O Si Si Si Si O O O O O O O O O Si O O O Si Si O O O Si O Si Si Si Si O O Si O O O O O O O Si Si O O Si Si O Si O O Hf O O O Hf O O Hf O Hf Hf Hf O O O Hf Hf Hf O O O O O O O O O O O Hf O Hf Hf O O O Hf Hf O Hf O Hf O O O O O Hf Hf O O O O O Hf O O O O Hf Hf O Hf O O O O O O O Hf Hf O O O O O O Y Sr O O Y O Sr Y Y O Sr Sr", "tags": "111110011001101000000000011101110111111111001001100110110110101100000001212111111121211212121212122122221121111111212222212221112212211122221222111111111111111111", "positions_angstrom": [[2.705, 0.127, 11.056], [5.504, 2.731, 10.675], [5.838, 7.199, 11.621], [4.15, 10.178, 10.429], [1.654, -0.015, 9.852], [8.188, 0.898, 6.679], [1.486, 5.811, 5.03], [4.701, 1.794, 14.162], [2.744, 4.964, 14.121], [5.612, 6.841, 7.026], [10.018, 4.666, 8.289], [8.374, 6.794, 11.062], [7.929, 8.552, 15.996], [2.063, 1.444, 7.65], [9.018, 9.112, 9.96], [3.98, 1.221, 5.701], [5.26, 0.381, 6.272], [0.76, 6.857, 7.345], [5.217, 0.581, 7.872], [10.128, 4.132, 5.783], [8.543, 2.496, 7.005], [6.962, 6.324, 7.825], [1.515, 7.2, 5.939], [6.756, 0.891, 5.867], [4.861, 9.972, 8.981], [1.009, 8.774, 12.96], [1.434, 5.799, 13.746], [9.854, 2.338, 10.434], [9.312, 0.175, 5.704], [8.072, 9.159, 12.336], [6.127, 10.148, 16.771], [1.085, 5.455, 12.212], [3.102, 7.544, 6.153], [10.514, 8.155, 11.857], [7.391, 2.436, 12.634], [2.231, 9.629, 12.253], [6.323, 9.472, 9.609], [4.064, 2.898, 11.489], [10.284, 1.641, 9.02], [0.486, 3.482, 10.689], [6.577, 5.753, 9.317], [7.041, 3.123, 11.226], [1.259, 4.335, 5.743], [4.125, 8.691, 8.287], [1.548, 5.66, 9.637], [7.865, 5.227, 6.959], [2.407, 1.551, 6.02], [2.994, 1.665, 11.442], [6.666, 9.383, 15.418], [0.943, 5.465, 8.166], [9.067, 4.085, 7.038], [7.791, 9.162, 8.936], [8.304, 2.932, 10.211], [0.387, 9.993, 7.569], [8.985, 8.281, 11.346], [9.912, 1.3, 11.629], [1.448, 0.438, 5.324], [6.863, 4.73, 11.684], [4.615, 0.414, 13.382], [7.754, 7.709, 8.258], [1.623, 7.469, 13.805], [8.077, 10.421, 8.024], [6.848, 6.207, 10.89], [1.571, 4.644, 10.908], [0.643, 8.482, 5.386], [5.111, 9.277, 5.947], [0.287, 9.986, 5.946], [4.492, 8.036, 6.831], [2.027, 2.975, 5.286], [0.948, 0.635, 8.57], [1.867, 4.512, 7.246], [3.13, 4.141, 11.031], [8.384, 9.219, 22.266], [1.422, 3.146, 16.598], [4.504, 9.212, 23.752], [5.741, 2.223, 19.134], [9.824, 0.471, 19.556], [5.522, 8.409, 14.721], [8.571, 0.209, 18.009], [2.25, 5.787, 18.457], [8.946, 5.668, 20.109], [4.921, 7.439, 19.599], [0.55, 0.458, 23.363], [2.104, 9.404, 18.471], [7.269, 0.47, 21.983], [1.047, 4.332, 19.022], [3.379, 7.616, 18.368], [5.801, 0.465, 23.376], [9.7, 3.789, 19.659], [3.141, 5.704, 22.272], [3.335, 0.611, 18.211], [1.695, 9.206, 23.79], [5.861, 5.548, 19.446], [4.504, 5.707, 23.754], [2.205, 8.993, 16.476], [1.696, 5.703, 23.791], [0.532, 9.283, 19.748], [6.949, 5.719, 23.804], [1.699, 2.204, 23.79], [2.624, 5.936, 16.515], [4.554, 3.963, 21.788], [0.552, 7.456, 23.367], [4.55, 0.46, 21.791], [0.551, 3.956, 23.366], [3.396, 4.142, 15.821], [8.679, 7.485, 18.07], [4.507, 2.215, 23.745], [9.757, 2.012, 15.015], [9.986, 3.755, 15.829], [9.799, 7.545, 19.686], [5.177, 5.025, 15.672], [4.687, 0.528, 19.691], [3.334, 2.288, 20.167], [1.949, 2.336, 18.506], [9.797, 0.47, 21.779], [3.37, 9.343, 20.16], [9.801, 7.464, 21.783], [4.554, 7.455, 21.794], [9.754, 9.219, 23.737], [5.8, 3.966, 23.378], [8.387, 5.719, 22.272], [0.523, 2.128, 19.876], [7.272, 7.467, 21.986], [6.95, 2.217, 23.798], [6.946, 9.217, 23.796], [8.522, 9.156, 20.102], [4.765, 3.902, 19.695], [5.881, 9.367, 19.55], [2.023, 0.456, 21.975], [9.755, 5.714, 23.745], [9.119, 3.706, 17.685], [8.385, 2.22, 22.268], [3.14, 9.206, 22.273], [8.548, 2.175, 20.134], [7.396, 9.064, 18.106], [5.822, 7.57, 17.724], [9.798, 3.967, 21.782], [2.027, 7.454, 21.982], [7.271, 3.972, 21.988], [2.023, 3.955, 21.977], [3.403, 5.712, 20.14], [9.757, 2.215, 23.739], [5.802, 7.463, 23.381], [3.139, 2.207, 22.268], [0.248, 5.452, 14.82], [8.168, 4.497, 15.336], [5.976, 2.323, 15.018], [3.436, 2.154, 15.138], [7.078, -0.098, 14.267], [0.8, 7.142, 18.389], [8.88, 0.73, 13.378], [1.502, 0.744, 15.496], [0.852, 0.588, 17.957], [0.204, 9.69, 14.022], [4.023, 7.643, 16.214], [3.555, 3.92, 18.025], [10.365, 7.811, 15.98], [5.862, 9.214, 12.59], [6.539, 4.185, 14.046], [4.588, 3.067, 13.029], [7.211, 1.913, 17.061], [7.225, 5.662, 17.331]]}, "run_times": ["melt and quench of 2 cells with the learned potential PET-MAD, 64 runs (162 atoms): 1,998 to 7,492 s each on 4 vCPUs (AMD EPYC, Intel Xeon).", "r²SCAN relaxation, 128 runs (162 atoms): 122 to 1,138 s each on 16 vCPUs (AMD EPYC, Intel Xeon).", "HSE06 single point, 4 runs (162 atoms): 464 to 1,174 s each on 16 vCPUs (AMD EPYC, Intel Xeon)."]}